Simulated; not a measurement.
{"formula": "Y2Ru2Si2C", "space_group": "C2/m", "property": "optical response and colour of a metal", "method": {"name": "r²SCAN", "program": "dft", "known_error": "In our tests on 21 metals, its reflectance near 633 nm missed the measured one by 4 percentage points in the median, but by 19 to 28 in copper, TiN and AuAl₂, and in an earlier test by 38 in VN."}, "notes": ["The spectrum is that of independent particles, without local fields or spin–orbit coupling. The free electrons' damping isn't calculated, but taken as 0.1 eV. The transitions between bands are smeared by 0.1 eV, and their lifetimes, which would smooth peaks and dips, are left out.", "A reflectance is a flat surface's at normal incidence, and the colour is that of its mirror reflection in daylight. They and ε are means over polarisations. The film is free-standing and has that mean ε, and the sunlight is AM1.5G. The sphere is far smaller than the wavelength, and a value for a range is a mean over photon energy.", "The lowest plasmon is taken as the first energy at which ε₁ rises through zero with an ε₂ under 2, or under 5 if that zero is sharp. The strongest peak of energy loss can lie far higher. Over 8 eV ε₁ often grazes zero, so the plasmon can be many eV wide, and another zero could have counted. Its energy hasn't been tested against measurement."], "structure": {"cell": {"a": 10.899, "b": 4.033, "c": 6.868, "beta": 128.9}, "sites": [["Y", "4i", 0.4371, 0, 0.1711], ["Ru", "4i", 0.2048, 0, 0.3085], ["Si", "4i", 0.1545, 0, 0.6058], ["C", "2a", 0, 0, 0]], "relaxed_in": "r²SCAN", "starting_structure": "a calculated one, made by putting other elements into a structure from the Materials Project or the Crystallography Open Database and relaxing it with the learned potential PET-OMat"}, "values": {"unscreened_plasma_energy_of_free_electrons_eV": 2.83, "least_unscreened_plasma_energy_over_polarisations_eV": 2.51, "polarisation_of_plasmon_and_onset": "in the direction in which the crystal conducts best", "lowest_plasmon_eV": 17.39, "interband_onset_eV": null, "reflectance_percent": {"450 nm": 43, "550 nm": 46, "633 nm": 44, "650 nm": 44}, "permittivity_at_633_nm": {"ε1": 6.5, "ε2": 15}, "interband_ε2": {"0.5 eV": 26, "0.75 eV": 32, "1 eV": 32, "1.25 eV": 25, "1.5 eV": 19, "2 eV": 15, "3 eV": 14, "5 eV": 8.3}, "colour_CIELAB": {"L*": 73, "a*": -2, "b*": 2, "C*": 3}, "sunlight_absorbed_by_an_opaque_piece_percent": 51, "daylight_through_a_10_nm_film_percent": 28, "width_of_hyperbolic_range_eV": 0.0, "absorption_of_a_small_sphere_in_water_um2_per_um3": {"400 to 700 nm": 14, "700 to 1350 nm": 5.8}, "mean_interband_ε2_from_800_to_2500_nm": 27}, "ground_state": {"method": "r²SCAN", "program": "dft", "energy_above_hull_meV_per_atom": 0, "magnetic_order": "none"}, "notes_on_the_results": {"notes": ["The free electrons' plasma energy is 2.83 eV (3.2 along b, 2.7 at 28° from a and 2.5 at 11° from c). The plasmon is given for light polarised in the direction in which the crystal conducts best. That polarisation's ε₁ first rises through zero at 0.50 eV, but with an ε₂ of 35 that is too damped to count as a plasmon. The lowest zero that is sharp, or has little loss, is the plasmon at 17.39 eV.", "Up to 8 eV, the mean ε₂ of the transitions between bands has a local peak of 31 at 0.9 eV. For light polarised in the direction in which the crystal conducts best, the ε₂ of the transitions between bands is already over 1 at 0.3 eV, the lowest energy that is looked at, so no onset is given. A clear window, in which it stays under 1 just above the plasmon, is looked for only where the plasmon lies under 5 eV.", "At 633 nm, depending on the polarisation, the reflectance runs from 38 to 47%, a contrast of 9 points.", "The absorption of a small sphere of it in water has no strong, clear peak between 0.5 and 5 eV, but rises to 53 μm² per μm³ by 5 eV. The sphere's plasmon needs ε₁ near −3.5 and a small ε₂.", "From 3.40 eV to 5.41 eV, ε₁ is negative for one polarisation and positive for another, and that is the widest of several such stretches. But to count as hyperbolic it has to be larger in size than ε₂ in both, and no such range is 0.05 eV wide. Within that stretch it comes nearest at 4.19 eV, where ε is −3.6 + 11i at 62° from c and 3.1 + 9.6i along b."]}, "run_times": {"this_property": ["r²SCAN single point with independent-particle optics (7 atoms, 480 k-points, 56 empty bands): 38 min on 4 vCPUs (AMD EPYC)."]}}